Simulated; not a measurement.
{"material": "a (001) superlattice of perovskite SrTiO₃ and CaTiO₃, with 3 and 1 planes of cations in turn, stress-free", "wanted": "its permittivity, soft modes and gap, as a capacitor's dielectric", "series": ["a (001) superlattice of perovskite SrTiO₃ and another oxide, with 3 and 1 planes of cations in turn, stress-free: that oxide changes", "a (001) superlattice of perovskite SrTiO₃ and CaTiO₃, stress-free: the number of planes of each changes", "a (hkl) superlattice of perovskite SrTiO₃ and CaTiO₃, with 3 and 1 planes of cations in turn, stress-free: the layers' plane changes"], "method": "Plane-wave PAW DFT in VASP 6.6.1 (a patched build, r10), at 0 K and without spin, in a neutral periodic cell, Sr₁₂Ca₄Ti₁₆O₄₈. It has a cutoff of 600 eV, mostly the GW potentials, a correction for Pulay stress, and 4 k-points, moved a quarter of a step off Γ. The learned potential PET-MAD searched for distortions from 34 shaken starts, and PBEsol relaxed its lowest 3 minima and went on from the lowest. Each functional relaxed the atoms and the lattice itself, and went on downhill wherever a vibration at Γ was unstable, alone or with a strain, whose stiffness was taken from the learned potential. So only distortions with this cell's period were tried. Force constants are by central differences: along all 237 directions in PBEsol, and along the soft and polar ones (31 in r²SCAN+rVV10 and 35 in the LDA) in the others, with PBEsol's between the rest. Optical permittivities and Born charges are by perturbation theory, which VASP doesn't have for meta-GGAs. So each permittivity that is labelled r²SCAN+rVV10 has that functional's structure and forces, but PBEsol's optical part and Born charges on that structure. For fields of 1 MV/cm, the atoms are relaxed at fixed strain under the field's forces on their zero-field Born charges, with the symmetry that the field leaves. Gaps are on a finer mesh through Γ. A hybrid's is for the r²SCAN+rVV10 structure, as PBEsol's gap there plus the hybrid's change from it on a coarse mesh. The dielectric-dependent hybrid is PBE0 with its share of exact exchange set to 1 over PBEsol's mean optical permittivity there.", "definitions": "Permittivities are relative and at fixed strain, for one domain with classical ions at 0 K, and have no part from moving walls, hopping defects or carriers. a, b and c are the conventional axes of the ideal perovskite structure, as this cell deforms them. Where it shears them, values along a, b and c are along the three perpendicular directions that lie nearest to them. A mean is a third of the trace. A numerical range is for every force constant being 0.1 eV/Å² stiffer or softer, and a permittivity is given as over a value where a direction that carries a dipole is too flat to resolve. The permittivity between two fields is the change in electric displacement over the change in field, each applied to the relaxed cell. An axis's soft mode is the lowest transverse vibration that gives at least a tenth of the ions' permittivity along it, or else the one that gives most. Where several give about a tenth, a slight change in the forces can change which that is. A negative frequency is an imaginary one. A polar distortion is one that allows a polarisation which the ions on their ideal sites wouldn't, and may be only a dopant's off-centring. Shifts are from the nearest ideal sites, less the anions' mean shift. Their polarisation has no part from the electrons, and includes that of the atoms that move around a dopant or vacancy, which isn't ferroelectricity. Space groups hold within 0.012 Å, and coordinations are Hoppe's effective ones. A cell's framework is the bonds of the cations on Ti's sites, up to 1.3 times each one's mean length. The cell counts as its phase while it keeps most of the ideal framework's bonds, gains few others, and keeps roughly its shape, so it may be tilted, distorted, or rebuilt around a dopant.", "known_errors": ["Against measurements, where the first method is judged by marks that were set beforehand. In these checks alone, a cell with any polar distortion counts as having a 1/ε of 0, since none of the measured crystals is ferroelectric.", "1/ε of titanates and KTaO₃ at room temperature, in r²SCAN+rVV10, PBEsol and the LDA: 5 values are off by a mean 46%, 61% and 32%, or with signs −43%, −61% and −12% (mark 20%). That misses. Scored again afterwards, with each polar cell's own permittivity: 5 values are off by a mean 36%, 42% and 32%, or with signs −33%, −41% and −12%.", "1/ε of rutile, titanates and BaZrO₃ under 50 K, in r²SCAN+rVV10, PBEsol and the LDA: 6 values are off by a mean 32%, 49% and 31%, or with signs −27%, −49% and −2.7% (mark 20%). That misses.", "1/ε between undoped oxides or their axes, in r²SCAN+rVV10, PBEsol and the LDA: 20 changes are off by 23%, 24% and 26% of their mean size (mark 50%); the sign is right in 20, 20 and 20 of 20 (mark 80%). That passes. Scored again afterwards, with each polar cell's own permittivity: 20 changes are off by 24%, 26% and 26% of their mean size; the sign is right in 20, 19 and 20 of 20.", "Whether a crystal, alloy or strained film is ferroelectric when cold, in r²SCAN+rVV10, PBEsol and the LDA: it's right in 17, 15 and 17 of 19 (mark 80%). That passes.", "SrTiO₃'s permittivity between ±1 MV/cm at room temperature, from a fit that is probably extrapolated, and which of two directions in rutile a field lowers more, in r²SCAN+rVV10, PBEsol and the LDA: 1 value is off by 39%, 54% and 17%, or with signs 39%, 54% and 17% (mark 30%); the sign is right in 1, 1 and 1 of 1 (mark 100%). That misses.", "Undoped oxides' soft modes at room temperature, in r²SCAN+rVV10, PBEsol and the LDA: 11 values are off by a mean 17%, 27% and 15%, or with signs −14%, −27% and −9% (mark 15%). That misses.", "Undoped oxides' lattice constants at room temperature, in r²SCAN+rVV10, PBEsol and the LDA: 12 values are off by a mean 0.2%, 0.3% and 1.2%, or with signs −0.2%, −0.3% and −1.2% (mark 0.5%). That passes.", "Undoped oxides' optical permittivity, which for the first method is PBEsol's on its structure, in r²SCAN+rVV10, PBEsol and the LDA: 7 values are off by a mean 15%, 16% and 15%, or with signs 15%, 16% and 15% (mark 10%). That misses.", "Undoped oxides' gaps, mostly optical ones, in HSE06, the dielectric-dependent hybrid, r²SCAN+rVV10, PBEsol and the LDA: 18 values are off by a mean 8%, 6%, 29%, 42% and 40%, or with signs −2.6%, 3.0%, −29%, −42% and −40% (mark 10%); 11 changes are off by 38%, 20%, 38%, 48% and 43% of their mean size (mark 50%); the sign is right in 10, 11, 10, 9 and 10 of 11 (mark 80%). That passes.", "No superlattice has a check against measurements.", "Undoped SrTiO₃ is slightly ferroelectric here in r²SCAN+rVV10 and PBEsol, but not in the LDA, so a change that undoes this can raise its permittivity. The real crystal isn't polar even when cold, because of its ions' quantum motion, which is left out here.", "A ferroelectric cell's permittivity is that of one frozen domain. So a dopant or strain that makes it more polar can lower it here, and yet raise it at room temperature, by bringing the Curie point nearer. No such permittivity has a check against measurements.", "A finer k-mesh moved a soft mode's force constant by up to 0.1 eV/Å² in rutile, anatase and SrTiO₃, which is about 3% of a permittivity of 100, and 30% of one of 1,000. Equivalent axes can differ by as much. Four cases were repeated whole on finer meshes, which moved their gaps by under 1%.", "In the first 63 repeats in Quantum ESPRESSO, with other potentials, PBEsol's 1/ε differed by a median 3%. Soft crystals differed more: KTaO₃'s permittivity was about 330 here and 2,500 there, and BaO's 109 and 75.", "The learned potential slightly favours polar forms. Of the first 135 cells that were searched again from another seed, two ended lower, by 1 and 4 meV per formula unit. "], "doubts": ["Some of these results are doubtful; see the notes after them."], "static_permittivity_normal_to_the_layers": {"r²SCAN+rVV10": 424, "PBEsol": 710, "LDA": 248}, "static_permittivity_along_a_b_c": {"r²SCAN+rVV10": [205, 205, 424], "PBEsol": [220, 220, 710], "LDA": [140, 140, 248]}, "mean_static_permittivity": {"r²SCAN+rVV10": 278, "PBEsol": 382, "LDA": 176}, "principal_static_permittivities": {"r²SCAN+rVV10": [201, 210, 424], "PBEsol": [212, 229, 710], "LDA": [138, 141, 248]}, "optical_permittivity_along_a_b_c": {"PBEsol on the r²SCAN+rVV10 structure": [6.12, 6.12, 6.22], "PBEsol": [6.1, 6.1, 6.2], "LDA": [6.19, 6.19, 6.25]}, "normal to the layers": {"static_permittivity's_numerical_range": {"r²SCAN+rVV10": [361, 520], "PBEsol": [540, 1070], "LDA": [224, 280]}, "permittivity_between_fields_of_±1_MV_per_cm": {"r²SCAN+rVV10": 191, "PBEsol": 210, "LDA": 165}, "polarisation_gained_in_each_field_uC_per_cm2": {"r²SCAN+rVV10": [16.85, 16.85], "PBEsol": [18.54, 18.54], "LDA": [14.53, 14.53]}, "energy_stored_in_each_field_J_per_cm3": {"r²SCAN+rVV10": [6.14, 6.14], "PBEsol": [6.1, 6.1], "LDA": [6.05, 6.05]}}, "soft_mode_along_a_b_c_per_cm": {"r²SCAN+rVV10": [63, 63, 59], "PBEsol": [55, 55, 47], "LDA": [91, 91, 91]}, "its_share_of_the_ions'_permittivity": {"r²SCAN+rVV10": [0.12, 0.12, 0.27], "PBEsol": [0.13, 0.13, 0.57], "LDA": [0.13, 0.13, 0.58]}, "the_cell's_lowest_and_highest_optical_vibration_per_cm": {"PBEsol": [47, 818]}, "gap_eV": {"r²SCAN+rVV10": 2.42, "PBEsol": 2.05, "LDA": 2.04, "HSE06": 3.54, "dielectric-dependent hybrid": 3.47}, "dielectric-dependent_hybrid's_share_of_exact_exchange": 0.162, "space_group": {"r²SCAN+rVV10": "Pmc2_1, with a polar distortion", "PBEsol": "Pmc2_1, with a polar distortion", "LDA": "Pmc2_1, with a polar distortion"}, "a_b_c_A": {"r²SCAN+rVV10": [3.884, 3.884, 3.869], "PBEsol": [3.88, 3.88, 3.86], "LDA": [3.842, 3.842, 3.824]}, "angles_deg": {"r²SCAN+rVV10": [90.0, 90.0, 90.1], "PBEsol": [90.0, 90.0, 90.1], "LDA": [90.0, 90.0, 90.0]}, "volume_per_formula_unit_A3": {"r²SCAN+rVV10": 58.37, "PBEsol": 58.11, "LDA": 56.45}, "mean_polar_shift_of_Ti_along_a_b_c_A": {"r²SCAN+rVV10": [0.04, -0.04, 0.0], "PBEsol": [0.037, -0.037, 0.0], "LDA": [0.034, -0.034, 0.0]}, "polarisation_of_the_ions'_shifts_by_formal_charges_uC_per_cm2": {"r²SCAN+rVV10": 9.4, "PBEsol": 8.9, "LDA": 8.5}, "mean_angle_at_the_anions_that_join_octahedra_deg": {"r²SCAN+rVV10": 166.2, "PBEsol": 165.1, "LDA": 164.6}, "what_explains_them_in_r²SCAN+rVV10": {"by_element": {"Sr": {"mean_bond_A": 2.709, "shortest_bond_A": 2.48, "coordination": 10.9, "largest_shift_A": 0.02, "mean_PBEsol_born_charge_along_a_b_c_e": [2.54, 2.54, 2.52]}, "Ca": {"mean_bond_A": 2.541, "shortest_bond_A": 2.429, "coordination": 8.6, "largest_shift_A": 0.26, "mean_PBEsol_born_charge_along_a_b_c_e": [2.51, 2.51, 2.48]}, "Ti": {"mean_bond_A": 1.947, "shortest_bond_A": 1.869, "coordination": 5.8, "largest_shift_A": 0.14, "mean_PBEsol_born_charge_along_a_b_c_e": [6.88, 6.88, 7.07]}, "O": {"largest_shift_A": 0.38, "mean_PBEsol_born_charge_along_a_b_c_e": [-3.14, -3.14, -3.19]}}, "framework's_bonds": {"ideal": 96, "lost": 0, "new": 0}, "valence_edge": {"over_the_mean_potential_at_the_oxygen_cores_eV": 122.11, "elements'_shares": {"O": 0.98}}, "conduction_edge": {"over_the_mean_potential_at_the_oxygen_cores_eV": 124.53, "elements'_shares": {"Ti": 0.95}}}, "changes": {"from": "perovskite SrTiO₃, stress-free", "1000 over the mean static permittivity": {"r²SCAN+rVV10": 2.1, "PBEsol": -0.5, "LDA": 4.2, "methods_agree_on_the_sign": "no"}, "the gap, in eV": {"r²SCAN+rVV10": 0.04, "PBEsol": -0.07, "LDA": 0.06, "HSE06": 0.05, "dielectric-dependent hybrid": 0.05, "methods_agree_on_the_sign": "no"}}, "r²SCAN+rVV10_structure": {"cell_A": [[7.769, -0.005, 0.0], [-0.005, 7.769, 0.0], [0.0, 0.0, 15.475]], "fractional_positions": {"Sr": "0.9978 0.0025 0.0001; 0.9968 0.0039 0.2500; 0.9978 0.0025 0.4999; 0.9975 0.5022 0.0001; 0.9961 0.5032 0.2500; 0.9975 0.5022 0.4999; 0.4975 0.0022 0.0001; 0.4961 0.0032 0.2500; 0.4975 0.0022 0.4999; 0.4978 0.5025 0.0001; 0.4968 0.5039 0.2500; 0.4978 0.5025 0.4999", "Ca": "0.0236 0.9807 0.7500; 0.0193 0.4764 0.7500; 0.5193 0.9764 0.7500; 0.5236 0.4807 0.7500", "Ti": "0.2467 0.2529 0.1239; 0.2467 0.2529 0.3761; 0.2619 0.2437 0.6285; 0.2619 0.2437 0.8715; 0.2471 0.7533 0.1239; 0.2471 0.7533 0.3761; 0.2563 0.7381 0.6285; 0.2563 0.7381 0.8715; 0.7471 0.2533 0.1239; 0.7471 0.2533 0.3761; 0.7563 0.2381 0.6285; 0.7563 0.2381 0.8715; 0.7467 0.7529 0.1239; 0.7467 0.7529 0.3761; 0.7619 0.7437 0.6285; 0.7619 0.7437 0.8715", "O": "0.2314 0.2325 0.9978; 0.9986 0.2565 0.1323; 0.2435 0.0014 0.1323; 0.2639 0.2659 0.2500; 0.9986 0.2565 0.3677; 0.2435 0.0014 0.3677; 0.2314 0.2325 0.5022; 0.9973 0.2183 0.6428; 0.2817 0.0027 0.6428; 0.2715 0.2921 0.7500; 0.9973 0.2183 0.8572; 0.2817 0.0027 0.8572; 0.2675 0.7686 0.9978; 0.9986 0.7470 0.1162; 0.2530 0.5014 0.1162; 0.2341 0.7361 0.2500; 0.9986 0.7470 0.3838; 0.2530 0.5014 0.3838; 0.2675 0.7686 0.5022; 0.9980 0.7835 0.6165; 0.2165 0.5020 0.6165; 0.2079 0.7285 0.7500; 0.9980 0.7835 0.8835; 0.2165 0.5020 0.8835; 0.7675 0.2686 0.9978; 0.4986 0.2470 0.1162; 0.7530 0.0014 0.1162; 0.7341 0.2361 0.2500; 0.4986 0.2470 0.3838; 0.7530 0.0014 0.3838; 0.7675 0.2686 0.5022; 0.4980 0.2835 0.6165; 0.7165 0.0020 0.6165; 0.7079 0.2285 0.7500; 0.4980 0.2835 0.8835; 0.7165 0.0020 0.8835; 0.7314 0.7325 0.9978; 0.4986 0.7565 0.1323; 0.7435 0.5014 0.1323; 0.7639 0.7659 0.2500; 0.4986 0.7565 0.3677; 0.7435 0.5014 0.3677; 0.7314 0.7325 0.5022; 0.4973 0.7183 0.6428; 0.7817 0.5027 0.6428; 0.7715 0.7921 0.7500; 0.4973 0.7183 0.8572; 0.7817 0.5027 0.8572"}}, "notes_on_the_results": {"doubts": ["In PBEsol a vibration that carries a dipole is so soft that the static permittivity normal to the layers is uncertain by more than 20%.", "The functionals differ more than twofold on the static permittivity normal to the layers.", "In r²SCAN+rVV10, PBEsol and the LDA the cell is polar, so its permittivity may be a frozen ferroelectric's, and far from that at room temperature."]}, "run_times": ["a search with the learned potential PET-MAD, 3 runs (20 to 80 atoms): 93 to 930 s each on 16 vCPUs (AMD EPYC).", "PBEsol relaxation in VASP, 4 runs (80 atoms): 827 to 1,868 s each on 32 vCPUs (AMD EPYC, Intel Xeon).", "PBEsol forces on displaced atoms in VASP, 9 runs (80 atoms): 2,031 to 4,668 s each on 32 vCPUs (AMD EPYC, Intel Xeon).", "r²SCAN+rVV10 relaxation in VASP, 2 runs (80 atoms): 2,218 to 2,882 s each on 32 vCPUs (Intel Xeon).", "PBEsol permittivity and Born charges by perturbation theory in VASP, 2 runs (80 atoms): 8,893 to 10,948 s each on 32 vCPUs (Intel Xeon).", "r²SCAN+rVV10 forces on displaced atoms in VASP, 11 runs (80 atoms): 1,120 to 2,749 s each on 32 vCPUs (AMD EPYC, Intel Xeon).", "r²SCAN+rVV10 relaxation under constant forces in VASP, 2 runs (80 atoms): 3,440 to 4,002 s each on 32 vCPUs (Intel Xeon).", "r²SCAN+rVV10 levels on a fine mesh in VASP (80 atoms): 5,463 s on 32 vCPUs (Intel Xeon).", "PBEsol relaxation under constant forces in VASP, 2 runs (80 atoms): 1,182 to 3,720 s each on 32 vCPUs (AMD EPYC, Intel Xeon).", "PBEsol levels on a fine mesh in VASP, 2 runs (80 atoms): 1,822 to 2,204 s each on 32 vCPUs (AMD EPYC).", "LDA relaxation in VASP, 2 runs (80 atoms): 629 to 1,612 s each on 32 vCPUs (AMD EPYC).", "LDA forces on displaced atoms in VASP, 3 runs (80 atoms): 2,519 to 3,387 s each on 32 vCPUs (AMD EPYC).", "LDA permittivity and Born charges by perturbation theory in VASP (80 atoms): 7,029 s on 32 vCPUs (AMD EPYC).", "LDA relaxation under constant forces in VASP, 2 runs (80 atoms): 662 to 1,411 s each on 32 vCPUs (AMD EPYC, Intel Xeon).", "LDA levels on a fine mesh in VASP (80 atoms): 2,439 s on 32 vCPUs (AMD EPYC).", "HSE06 single point in VASP, 3 runs (20 to 80 atoms): 371 to 4,320 s each on 32 vCPUs (AMD EPYC).", "dielectric-dependent hybrid single point in VASP (80 atoms): 8,029 s on 32 vCPUs (AMD EPYC).", "PBEsol relaxation in VASP, 4 runs (20 atoms): 103 to 316 s each on 16 vCPUs (AMD EPYC, Intel Xeon).", "PBEsol forces on displaced atoms in VASP, 4 runs (20 atoms): 582 to 1,289 s each on 16 vCPUs (AMD EPYC).", "r²SCAN+rVV10 relaxation in VASP, 3 runs (20 atoms): 293 to 1,237 s each on 16 vCPUs (AMD EPYC).", "PBEsol permittivity and Born charges by perturbation theory in VASP, 2 runs (20 atoms): 872 to 1,308 s each on 16 vCPUs (AMD EPYC).", "r²SCAN+rVV10 forces on displaced atoms in VASP, 6 runs (20 atoms): 498 to 1,066 s each on 16 vCPUs (AMD EPYC, Intel Xeon).", "LDA relaxation in VASP, 2 runs (20 atoms): 141 to 856 s each on 16 vCPUs (AMD EPYC).", "LDA forces on displaced atoms in VASP, 4 runs (20 atoms): 135 to 623 s each on 16 vCPUs (AMD EPYC).", "PBEsol levels on a fine mesh in VASP, 2 runs (20 atoms): 107 to 176 s each on 16 vCPUs (AMD EPYC, Intel Xeon)."]}